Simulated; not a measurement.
{"formula": "MoO(P2O7)", "space_group": "C2/m", "property": "band gap under pressure", "method": {"name": "r²SCAN+rVV10, from cells of slightly less and more volume with the shape and atoms relaxed, at 0 K", "program": "dft", "known_error": "In our tests of r²SCAN on nine mostly stiff crystals without moments, the gap's dE/d ln V was on average 1.0 eV from the measured one and its dE/dP 7 meV per GPa, though a soft crystal's error per GPa can be many times that."}, "notes": ["Its molecules, chains or layers are only weakly bound to one another, so the modulus, and any slope per GPa, is rough.", "The remaining notes are on the crystal's structure and ground state.", "The gap in r²SCAN+rVV10 is typically 20 to 30% too narrow, by our tests."], "caution": "Some of these results are doubtful; see the notes after them.", "values": {"gap_slope_with_pressure_meV_per_GPa": 19.8, "gap_slope_with_log_volume_eV": -0.61, "least_direct_gap_slope_with_log_volume_eV": -0.61, "hydrostatic_bulk_modulus_GPa": 30.8}, "structure": {"cell": {"a": 15.203, "b": 5.151, "c": 6.902, "beta": 102.74}, "sites": [["Mo", "4i", 0.0976, 0, 0.2933], ["P", "4i", 0.3371, 0, 0.9534], ["P", "4i", 0.3421, 0, 0.3881], ["O", "4i", 0.0144, 0, 0.7583], ["O", "4i", 0.2392, 0, 0.8815], ["O", "4i", 0.2428, 0, 0.3633], ["O", "4i", 0.3747, 0, 0.1876], ["O", "8j", 0.1106, 0.2649, 0.1085], ["O", "8j", 0.1111, 0.2623, 0.5003]], "relaxed_in": "r²SCAN+rVV10", "starting_structure": "a guess, made by putting other elements into another crystal's structure, and relaxing or resizing it with learned potentials"}, "ground_state": {"method": "r²SCAN+rVV10", "program": "dft", "energy_above_hull_meV_per_atom": 0, "band_gap_eV": 1.71, "magnetic_order": "none"}, "notes_on_the_results": {"notes": ["With 2% less and more volume (steps of 0.02 in ln V), and the shape and atoms relaxed, the pressure changes by +0.73 and −0.51 GPa, which is a bulk modulus of 30.8 GPa. Each 1% of volume changes a by 0.90%, b by 0.04% and c by 0.02%, and the angles too.", "The r²SCAN+rVV10 gap changes by +13 meV when squeezed and by −11 meV when stretched, so dE/d ln V is −0.61 eV and dE/dP is 19.8 meV per GPa.", "The gap stays direct, so the least direct gap has nearly the same slope.", "A slope of under 1 eV in the volume is within the method's error, so even its sign is unsure."]}, "run_times": {"this_property": ["r²SCAN+rVV10 relaxation in a fixed cell, 9 runs (22 atoms, 144 k-points): from 13 s (1 step) to 34 s (7 steps) on 16 vCPUs (AMD EPYC), summing to 3.9 min.", "r²SCAN+rVV10 single point with band energies, 3 runs (22 atoms, 48 k-points, bands at 49 k-points): 6 to 11 s each on 16 vCPUs (AMD EPYC), summing to 25 s.", "Together these used 69 vCPU-minutes."]}}